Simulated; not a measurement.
{"formula": "Ba(N3)2", "space_group": "P2_1/m", "property": "point defect", "of": {"defect": "C on N's site", "site": ["N", "2e", 0.3506, 0.25, 0.8923]}, "method": {"name": "HSE06 supercell at one k-point, with the atoms held where r²SCAN left them after a search in PBEsol, and corrected for its size", "program": "VASP 6.6.1, with our DFT code for the band gap and the permittivities, and pydefect 0.10.1 for the correction"}, "notes": ["The remaining notes are on the crystal's structure and ground state.", "r²SCAN makes azides too stable beside N₂. So an azide can seem stable though the real one would release energy by giving off N₂.", "The gap in r²SCAN is typically 20 to 30% too narrow, by our tests."], "caution": "Some of these results are doubtful; see the notes after them.", "values": {"stable_charges": null, "transition_levels": null}, "structure": {"cell": {"a": 5.451, "b": 4.389, "c": 9.632, "beta": 99.26}, "sites": [["Ba", "2e", 0.1723, 0.25, 0.2174], ["N", "2e", 0.1384, 0.25, 0.9033], ["N", "2e", 0.3506, 0.25, 0.8923], ["N", "2e", 0.5613, 0.25, 0.8838], ["N", "2e", 0.709, 0.25, 0.3342], ["N", "2e", 0.7423, 0.25, 0.4576], ["N", "2e", 0.7752, 0.25, 0.5813]], "relaxed_in": "r²SCAN", "starting_structure": "a measured one from the Crystallography Open Database"}, "ground_state": {"method": "r²SCAN", "program": "our DFT code", "energy_above_hull_meV_per_atom": 65, "magnetic_order": "none"}, "notes_on_the_results": {"notes": ["Charges from +3 to −1 were calculated, in a supercell of 56 atoms whose images lie 10.3 Å apart. There, at one mean-value k-point, away from Γ, VASP relaxed 17 defect structures with PBEsol, and then, with r²SCAN, the best at each charge that the defect held. A relaxation stops, often at its first step in the second functional, once it is predicted to gain under 4 meV more in the first or 8 meV in the second, and that gain is counted. One that runs out of steps may have up to 50 meV left. The size correction (after Kumagai and Oba) uses a static permittivity of 5.3 to 8.1 by axis. Of three sites it is on the one that is lowest at a charge of −1, by 2.52 and 2.73 eV in PBEsol. Its other charges were started only there, and on another site its levels may differ. Of the six sites that N has, only three were calculated.", "VASP then ran HSE06 on three of the defect's structures and on the perfect cell, with the atoms held. Those are the states that were stable in r²SCAN or might become so, and the hybrid hasn't tested any other charge. The valence-band top is the perfect cell's highest level, moved by r²SCAN's step from its k-point to the true top, and the gap of 5.1 eV is HSE06's by our DFT code.", "Its levels in HSE06 aren't settled, since not every run finished soundly.", "Counting from the valence-band top, the study from r²SCAN's energies, in the same gap, has (0/−1) at 1.61 eV.", "These further numbers aren't settled. By HSE06's own states, at 0 and −1, (0/−1) lies 1.61 eV above the valence-band top."], "on_the_method": {"known_error": "Only two deep acceptors' levels were checked, which were 0.06 and 0.13 eV deeper than measured."}}, "run_times": {"this_property": ["Our DFT code, r²SCAN single point (14 atoms, 48 k-points): 8 s on 4 vCPUs (AMD EPYC).", "Our DFT code, HSE06 single point with band energies (14 atoms, 24 k-points, bands at 1 k-point): 43 s on 16 vCPUs (AMD EPYC).", "Our DFT code, r²SCAN single point with band energies (14 atoms, 105 k-points, bands at 4 k-points): 11 s on 4 vCPUs (AMD EPYC).", "Our DFT code, r²SCAN DFPT Γ-point phonons, permittivity and Born charges with their ground state (14 atoms, 48 k-points, further k-points of its own for the field's response): 17 s on 16 vCPUs (AMD EPYC).", "pydefect, finite-size charge corrections, 20 runs: 2 to 4 s each on 4 vCPUs (AMD EPYC), summing to 53 s.", "Its runs, timed or not, include those on the perfect crystal, and the semilocal search for the defect's structures."]}}